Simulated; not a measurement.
{"reaction": "GaH3(NH2Me) → GaH3 + MeNH2", "what": "Loss of NH2Me from trihydrido(methylamine)gallium as a neutral molecule, in the gas", "ligands": {"NH2Me": "methylamine"}, "about": "Each species is calculated as one uncharged molecule in vacuum, in its lowest form found, whatever its form in a real solid, liquid or vapour. Molecules are chosen to fill series, and some have never been made.", "series": ["Loss of NH2Me from MH3(NH2Me) as a neutral molecule, in the gas", "Loss of L from GaH3L as a neutral molecule, in the gas", "Loss of NH2Me from Ga(NH2Me)Z3 as a neutral molecule, in the gas"], "method": {"program": "The DFT code, in Gaussian basis sets, with all electrons and scalar relativity (X2C).", "structures": "Shapes, conformers and spins were searched with the learned potential OrbMol-v2. The lowest few of each spin were then relaxed in PBE0-D3(BJ), which also gave the harmonic vibrations. That used x2c-TZVPPall on C and H, and the energies' basis on other atoms.", "energies": "Single points on those structures, each with a search for lower electronic states, in x2c-TZVPPall (quadruple zeta from K on) with added diffuse functions, and with no counterpoise correction. Open shells are unrestricted, and so is a singlet where that lowers it. Each species has the spin that is lowest in ωB97M-V, which is the main method. ωB97M(2) is a double hybrid.", "CCSD(T)": "On restricted Hartree–Fock orbitals, in x2c-TZVPPall, plus MP2's change on going to x2c-QZVPPall with added diffuse functions. Hf to Hg instead have cc-pwCVTZ-PP and cc-pwCVQZ-PP, with core potentials. The valence is correlated, with any shells just under it, and the rest is frozen. It isn't extrapolated to a complete basis.", "thermal_terms": "An ideal gas at 1 bar, of rigid rotors with PBE0-D3(BJ)'s unscaled harmonic vibrations. The entropy of modes under about 100 cm⁻¹ is damped by Grimme's formula. Only one conformer counts, so entropies and free energies of floppy molecules are rough. All the methods share these terms, and the spin–orbit shift.", "charges_and_bond_orders": "Intrinsic charges and spin populations come from the DFT code's own form of intrinsic atomic orbitals, and bond orders are Wiberg–Mayer indices in similar orbitals.", "spin_orbit_coupling": "Only degenerate radicals' first-order lowering is counted, from their PBE0 orbitals, or for a free atom from the DFT code's built-in PBE atom."}, "check_against_measurements": "On 25 measured binding enthalpies of neutral ligands (mostly CO on transition metals, and amines and ethers on group 13), ωB97M-V is off by a mean of 13 kJ/mol (12%), and misses the marks that were set beforehand. Its changes between like molecules are 52% off, and 23 of the 27 clear ones have the right sign. The other methods' mean errors are PBE0-D3(BJ) 14% (a miss), r²SCAN-D4 17% (a miss), ωB97M(2) 27% (a miss), CCSD(T) 9.9% on 18. CCSD(T)'s leaves out 2 cases with a free Cu atom or opposed spins, withheld by a rule made after this check showed that such values can be far off.", "check_of_the_search": "Of 139 random reactions that were searched again, with 2.5 times the effort and other random starts, 0 of 263 species and 2 of 32 saddles came out over 4 kJ/mol lower. The largest fall in a barrier was 41 kJ/mol (13%). The reaction enthalpies moved by a mean of 0.1 kJ/mol (0.04%). That leaves out 1 whose repeat hadn't ended.", "products_less_reactants": {"enthalpy_at_298_K_kJ_per_mol": {"ωB97M-V": 95.1, "PBE0-D3(BJ)": 98.5, "r²SCAN-D4": 103.5, "ωB97M(2)": 99.6, "CCSD(T)": 100.3}, "agreement": "The 5 values agree on its sign. They span 8 kJ/mol, or 9% of ωB97M-V's.", "its_parts_kJ_per_mol": {"ωB97M-V electronic energy": 105.0, "spin–orbit shift": 0.0, "PBE0-D3(BJ) zero-point energy": -13.1, "heating to 298 K": 3.3}, "PBE0-D3(BJ)_entropy_at_298_K_J_per_mol_K": 137, "ωB97M-V_Gibbs_energy_at_1_bar_kJ_per_mol": {"298 K": 54, "500 K": 26, "700 K": -1}, "D3(BJ)_dispersion's_part_of_PBE0's_value_kJ_per_mol": 7.3}, "the_broken_bond_in_PBE0-D3(BJ)": {"ligand": "NH2Me", "distances_Å": {"Ga–N": 2.131}, "bond_order": 0.45, "relaxed_force_constant_N_per_m": 93, "ligand's_intrinsic_charge_e": 0.27, "ligand's_Bader_charge_e": 0.12, "electronic_energy_to_part_the_unrelaxed_fragments_kJ_per_mol": 124, "their_relaxation_afterwards_kJ_per_mol": {"the rest": -15, "the ligand": -1}}, "ceilings_on_the_rate": {"method": "A rough ceiling, as no path was searched: the equilibrium constant, times the rate at which the two products would rejoin if every collision of hard spheres 5 Å across did so, and at most kT/h. A barrier to rejoining, a change of spin or the need to line up makes the real rate lower, perhaps by powers of ten. It's the forward rate alone, in the high-pressure limit, so a small molecule at a reactor's pressure can be far slower, and a surface far faster. The rates aren't checked against measurements, and an error of 10 kJ/mol changes one 8-fold at 300 °C. The methods share their entropies, whose error can be tenfold too, and isn't in the spread.", "200 °C": {"log10_of_the_rate_per_s": {"ωB97M-V": 6.6, "PBE0-D3(BJ)": 6.2, "r²SCAN-D4": 5.7, "ωB97M(2)": 6.1, "CCSD(T)": 6.0}, "spread_across_methods_in_powers_of_ten": 0.9, "in_ωB97M-V": {"set_by": "the products' parting", "ΔH_kJ_per_mol": 94, "log10_of_the_prefactor_of_exp(−ΔH/RT)_per_s": 17.0}}, "300 °C": {"log10_of_the_rate_per_s": {"ωB97M-V": 8.4, "PBE0-D3(BJ)": 8.1, "r²SCAN-D4": 7.6, "ωB97M(2)": 8.0, "CCSD(T)": 7.9}, "spread_across_methods_in_powers_of_ten": 0.8, "in_ωB97M-V": {"set_by": "the products' parting", "ΔH_kJ_per_mol": 93, "log10_of_the_prefactor_of_exp(−ΔH/RT)_per_s": 16.9}}, "400 °C": {"log10_of_the_rate_per_s": {"ωB97M-V": 9.6, "PBE0-D3(BJ)": 9.4, "r²SCAN-D4": 9.0, "ωB97M(2)": 9.3, "CCSD(T)": 9.2}, "spread_across_methods_in_powers_of_ten": 0.7, "in_ωB97M-V": {"set_by": "the products' parting", "ΔH_kJ_per_mol": 91, "log10_of_the_prefactor_of_exp(−ΔH/RT)_per_s": 16.7}}}, "species": [{"species": "GaH3(NH2Me)", "name": "trihydrido(methylamine)gallium", "formula": "CH8GaN", "spin": "singlet", "starts_relaxed": {"by the learned potential": 32, "by DFT, until clearly higher": 2}, "in_PBE0-D3(BJ)": {"bonds_to_the_centre": [{"ligand": "H", "count": 3, "distances_Å": {"Ga–H": 1.568}, "bond_order": 0.94, "relaxed_force_constant_N_per_m": 209, "ligand's_intrinsic_charge_e": -0.18}, {"ligand": "NH2Me", "count": 1, "distances_Å": {"Ga–N": 2.131}, "bond_order": 0.45, "relaxed_force_constant_N_per_m": 93, "ligand's_intrinsic_charge_e": 0.27}], "angles_degrees": {"H–Ga–H": [118], "H–Ga–N": [98, 99]}, "centre's_charge_e": {"intrinsic": 0.28, "Bader": 1.2}, "dipole_moment_D": 4.94, "highest_filled_level_eV": -7.47, "orbital_gap_eV": 6.79, "zero_point_energy_kJ_per_mol": 231.0, "entropy_at_298_K_J_per_mol_K": 322, "strongest_harmonic_infrared_bands_[cm⁻¹,km/mol]": [[661, 40], [753, 524], [1015, 87], [1910, 660], [3056, 37]], "atoms_Å": "Ga 0.000 0.000 0.000; H -1.256 -0.493 0.800; H 1.415 -0.451 0.500; H -0.182 0.292 -1.530; C -1.205 2.749 0.383; N 0.025 2.015 0.694; H -1.182 3.780 0.741; H -1.350 2.745 -0.697; H -2.047 2.227 0.836; H 0.186 1.993 1.694; H 0.829 2.470 0.280"}}, {"species": "GaH3", "name": "gallium trihydride", "formula": "H3Ga", "spin": "singlet", "starts_relaxed": {"by the learned potential": 16, "by DFT, until clearly higher": 3}, "in_PBE0-D3(BJ)": {"bonds_to_the_centre": [{"ligand": "H", "count": 3, "distances_Å": {"Ga–H": 1.554}, "bond_order": 0.95, "relaxed_force_constant_N_per_m": 228, "ligand's_intrinsic_charge_e": -0.16}], "angles_degrees": {"H–Ga–H": [120]}, "centre's_charge_e": {"intrinsic": 0.47, "Bader": 1.18}, "dipole_moment_D": 0.0, "highest_filled_level_eV": -8.59, "orbital_gap_eV": 6.77, "zero_point_energy_kJ_per_mol": 49.2, "entropy_at_298_K_J_per_mol_K": 218, "strongest_harmonic_infrared_bands_[cm⁻¹,km/mol]": [[732, 157], [766, 275], [1989, 496]], "atoms_Å": "Ga 0.000 0.000 0.000; H 0.301 0.939 -1.200; H 1.107 -0.299 1.048; H -1.408 -0.639 0.152"}}, {"species": "MeNH2", "name": "methylamine", "formula": "CH5N", "smiles": "CN", "spin": "singlet"}], "run_times": ["search over shapes, conformers and spins, with the learned potential OrbMol-v2, 3 runs (4 to 11 atoms): 12 to 57 s each on 4 vCPUs (AMD EPYC, Intel Xeon).", "PBE0-D3(BJ) relaxations and vibrations, in the DFT code, 3 runs (4 to 11 atoms): 18 to 113 s each on 4 vCPUs (AMD EPYC).", "single points in four functionals, with PBE0's charges and bond orders, in the DFT code, 3 runs (4 to 11 atoms): 11 to 83 s each on 4 vCPUs (AMD EPYC).", "CCSD(T) in a triple-zeta basis, and MP2 in a quadruple-zeta one, in the DFT code (11 atoms): 35 s on 8 vCPUs (AMD EPYC).", "CCSD(T) in a triple-zeta basis, and MP2 in a quadruple-zeta one, in the DFT code, 2 runs (4 to 7 atoms): 5 to 6 s each on 4 vCPUs (AMD EPYC).", "PBE0-D3(BJ) single points of the two unrelaxed fragments, in the DFT code (4 atoms): 9 s on 4 vCPUs (AMD EPYC)."]}